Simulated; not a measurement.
{"material": "amorphous In₀.₈Ta₀.₂O₁.₇ on AlGaAs₂", "family": "amorphous insulators on silicon, germanium and other cubic channels", "design": {"channel": "AlGaAs2", "host": "In", "guest": "Ta", "share": 0.2, "nitrogen": 0}, "what": "one periodic stack of partly crystallised In₀.₈Ta₀.₂O₁.₇ and AlGaAs₂(001), with two interfaces", "formula": "Al24Ga24In40Ta10As40O97", "method": "A stack is periodic, with two abrupt interfaces on AlGaAs₂(001), and has no native oxide, interlayer, hydrogen or fixed charge. Both of the channel's faces end in Al and Ga. The insulator has just enough extra anions to take the electrons of the faces' cut bonds. The channel is an unstrained, ordered cell of eight atoms, and not a random alloy. The insulator was melted and quenched between the faces by the learned potential PET-MAD, with every mass set to 25 u, under restraints that keep the channel whole, its back bonds free of anions, the anions apart and the film unpolarised. Then r²SCAN relaxed it for up to about eight steps at one k-point, with the channel's inner planes held, and lined up the two sides by the potentials at their atoms. The insulator's edges are medians over 6 cells of the glass alone, which PET-MAD quenched and r²SCAN relaxed. They are from PBE0 with 1/ε∞ of exact exchange, in one snapshot of PET-MAD's zero-point and 300 K vibrations. The channel's edges are HSE06's at r²SCAN's lattice, with the valence edge raised as spin–orbit coupling raises r²SCAN's. The code is our DFT code, but for the channel's lattice and spin–orbit shift and the glass's ε∞, which are VASP's.", "check_against_measurements": {"summary": "This method failed its check, against internal photoemission from one group on 12 channels and photoemission from seven groups on silicon. Between channels, a change in the insulator's conduction edge over the channel's valence edge was 0.68 eV off (root mean square), where 0.5 was allowed and predicting no change gives 0.70. A change of insulator was 0.69 eV off for electrons, against 0.64, and 0.87 for holes, against 0.92. Without silica, both were about twice as far off as predicting no change. Against internal photoemission, the conduction edges of insulators other than silica lay 0.5 eV too low on silicon, on average, and 0.5 eV too high on germanium. Barriers for holes were 0.7 eV too high on average, and Al₂O₃'s and HfO₂'s on silicon 0.9 to 2.3 eV too high. Nine of the alloy channels weren't compared, SiGe among them. The channel's gap, which the barrier for electrons subtracts, is unchecked, as are the density, the permittivity and the bonds.", "properties": {}}, "caveats": ["The potential feels no long-range field, and it sets where the ions near the interface end up, and so the interface's dipole. Melting eight pairs again in r²SCAN moved their mean barriers by up to 0.7 eV, and the standard errors leave that out.", "A stack has a gap if r²SCAN gives it over 0.3 eV at its one k-point. The others are averaged in, and the mean is unsound if they are the majority.", "By our own rule, a cell is partly crystallised if its cations' strongest Bragg peak is over half a perfect crystal's. Glassy ones have 0.15 to 0.4 of it, and some lie between.", "The hybrid's gaps of these glasses can miss those of real films by about 2 eV either way. Silica's is 9.9 eV against a measured 8.9 (Afanas'ev and Stesmans, 2000)."], "this_stack": {"electron_barrier_ev": -1.494, "hole_barrier_ev": 3.307, "r2scan_gap_at_one_k_point_ev": 0.373}, "mean_of_all_stacks": {"electron_barrier_ev": null, "hole_barrier_ev": null, "percent_with_a_gap": 40.0}, "partly_crystallised": true, "strongest_bragg_peak_of_the_cations": 0.502, "mean_atom_of_the_channel_faces": {"bonds_to_insulator_anions": 2.0, "bonds_to_insulator_cations": 0.0, "bonds_along_the_face": 0.0, "share_with_under_four_bonds": 0.0}, "largest_force_left_ev_angstrom": 0.076, "quench_ps": 14.1, "structure_from_learned_potential": {"lattice_angstrom": [[11.347, 0.0, 0.0], [0.0, 11.347, 0.0], [0.0, 0.0, 32.001]], "sites_fractional": [["Al", 0.967, 0.9738, 0.4522], ["Ga", 0.2678, 0.2602, 0.4385], ["Al", 0.0167, 0.524, 0.4485], ["Ga", 0.2301, 0.7378, 0.4382], ["Al", 0.5172, 0.0186, 0.4504], ["Ga", 0.7327, 0.2349, 0.4393], ["Al", 0.4848, 0.4849, 0.4468], ["Ga", 0.7677, 0.7616, 0.4428], ["As", 0.1173, 0.3755, 0.402], ["As", 0.3809, 0.1173, 0.399], ["As", 0.1168, 0.8849, 0.4013], ["As", 0.3787, 0.6248, 0.4], ["As", 0.6255, 0.3832, 0.3993], ["As", 0.8779, 0.1185, 0.4012], ["As", 0.6205, 0.8748, 0.4027], ["As", 0.8822, 0.6252, 0.3985], ["Al", 0.9982, 0.2481, 0.3564], ["Ga", 0.2494, 0.9994, 0.3558], ["Al", 0.0015, 0.753, 0.3551], ["Ga", 0.2486, 0.4982, 0.3564], ["Al", 0.5011, 0.2513, 0.3555], ["Ga", 0.7479, 0.9973, 0.3566], ["Al", 0.5017, 0.7515, 0.3561], ["Ga", 0.7544, 0.5032, 0.3555], ["As", 0.1246, 0.125, 0.3103], ["As", 0.3754, 0.375, 0.3103], ["As", 0.1246, 0.625, 0.3103], ["As", 0.3754, 0.875, 0.3103], ["As", 0.6246, 0.125, 0.3103], ["As", 0.8754, 0.375, 0.3103], ["As", 0.6246, 0.625, 0.3103], ["As", 0.8754, 0.875, 0.3103], ["Al", 0.0, 0.0, 0.2659], ["Ga", 0.25, 0.25, 0.2659], ["Al", 0.0, 0.5, 0.2659], ["Ga", 0.25, 0.75, 0.2659], ["Al", 0.5, 0.0, 0.2659], ["Ga", 0.75, 0.25, 0.2659], ["Al", 0.5, 0.5, 0.2659], ["Ga", 0.75, 0.75, 0.2659], ["As", 0.1246, 0.375, 0.2216], ["As", 0.3754, 0.125, 0.2216], ["As", 0.1246, 0.875, 0.2216], ["As", 0.3754, 0.625, 0.2216], ["As", 0.6246, 0.375, 0.2216], ["As", 0.8754, 0.125, 0.2216], ["As", 0.6246, 0.875, 0.2216], ["As", 0.8754, 0.625, 0.2216], ["Al", 0.0, 0.25, 0.1773], ["Ga", 0.25, 0.0, 0.1773], ["Al", 0.0, 0.75, 0.1773], ["Ga", 0.25, 0.5, 0.1773], ["Al", 0.5, 0.25, 0.1773], ["Ga", 0.75, 0.0, 0.1773], ["Al", 0.5, 0.75, 0.1773], ["Ga", 0.75, 0.5, 0.1773], ["As", 0.1246, 0.125, 0.133], ["As", 0.3754, 0.375, 0.133], ["As", 0.1246, 0.625, 0.133], ["As", 0.3754, 0.875, 0.133], ["As", 0.6246, 0.125, 0.133], ["As", 0.8754, 0.375, 0.133], ["As", 0.6246, 0.625, 0.133], ["As", 0.8754, 0.875, 0.133], ["Al", 0.0, 0.006, 0.0857], ["Ga", 0.2512, 0.247, 0.0866], ["Al", 0.0007, 0.5, 0.0885], ["Ga", 0.2463, 0.7549, 0.0858], ["Al", 0.4934, 0.0053, 0.0865], ["Ga", 0.7485, 0.2519, 0.0885], ["Al", 0.4942, 0.5074, 0.0873], ["Ga", 0.748, 0.7499, 0.0915], ["As", 0.1229, 0.3731, 0.0436], ["As", 0.3737, 0.1297, 0.0373], ["As", 0.1257, 0.8814, 0.0388], ["As", 0.372, 0.6362, 0.0409], ["As", 0.6193, 0.3754, 0.0464], ["As", 0.8797, 0.1438, 0.0423], ["As", 0.6226, 0.8712, 0.0479], ["As", 0.8788, 0.6344, 0.0474], ["Al", 0.0283, 0.2453, 0.9906], ["Ga", 0.2315, 0.0228, 0.9889], ["Al", 0.9612, 0.7912, 0.9998], ["Ga", 0.2594, 0.4878, 0.0004], ["Al", 0.4733, 0.2927, 0.9961], ["Ga", 0.7613, 0.9912, 0.0101], ["Al", 0.5253, 0.7383, 0.9974], ["Ga", 0.7362, 0.516, 0.0078], ["O", 0.9882, 0.3345, 0.9476], ["O", 0.8653, 0.2108, 0.6695], ["In", 0.3775, 0.3565, 0.5188], ["In", 0.7933, 0.8385, 0.6685], ["In", 0.9095, 0.9674, 0.5544], ["O", 0.6029, 0.2553, 0.7366], ["O", 0.127, 0.6244, 0.4639], ["In", 0.2974, 0.1912, 0.707], ["O", 0.896, 0.4133, 0.736], ["In", 0.8927, 0.6516, 0.527], ["O", 0.9766, 0.1955, 0.7549], ["O", 0.1614, 0.5096, 0.7464], ["O", 0.7341, 0.6735, 0.4905], ["In", 0.3552, 0.8907, 0.536], ["O", 0.3726, 0.3641, 0.6998], ["O", 0.0204, 0.5979, 0.8893], ["O", 0.5718, 0.5683, 0.608], ["O", 0.322, 0.6594, 0.7159], ["In", 0.467, 0.1441, 0.8463], ["O", 0.0611, 0.5856, 0.5658], ["In", 0.7498, 0.5404, 0.7382], ["O", 0.565, 0.2455, 0.9559], ["In", 0.8139, 0.2672, 0.7741], ["O", 0.3592, 0.0845, 0.6485], ["In", 0.2052, 0.604, 0.8988], ["Ta", 0.6947, 0.7341, 0.8279], ["O", 0.2895, 0.2149, 0.8593], ["O", 0.7409, 0.8741, 0.8036], ["O", 0.7899, 0.7131, 0.7208], ["O", 0.3021, 0.4721, 0.867], ["O", 0.7915, 0.9639, 0.6156], ["O", 0.5549, 0.7828, 0.8524], ["Ta", 0.2261, 0.6423, 0.7735], ["O", 0.0942, 0.1127, 0.974], ["O", 0.4526, 0.3169, 0.814], ["O", 0.5336, 0.0467, 0.7967], ["O", 0.7791, 0.4664, 0.6686], ["In", 0.2311, 0.4992, 0.684], ["O", 0.1418, 0.1239, 0.6813], ["In", 0.4328, 0.8778, 0.9005], ["Ta", 0.6436, 0.8865, 0.584], ["O", 0.5315, 0.2622, 0.6308], ["O", 0.288, 0.2749, 0.5949], ["In", 0.0575, 0.7283, 0.6097], ["O", 0.3682, 0.7413, 0.7911], ["O", 0.2996, 0.9845, 0.9369], ["In", 0.1305, 0.141, 0.5324], ["O", 0.8569, 0.414, 0.8582], ["O", 0.5617, 0.5253, 0.7132], ["Ta", 0.2803, 0.3505, 0.8261], ["O", 0.2735, 0.4834, 0.5448], ["O", 0.9099, 0.9211, 0.7086], ["Ta", 0.8467, 0.0066, 0.8198], ["Ta", 0.6472, 0.1364, 0.9251], ["In", 0.6561, 0.6322, 0.9259], ["O", 0.2509, 0.2728, 0.7684], ["O", 0.4998, 0.7949, 0.5656], ["O", 0.5491, 0.0377, 0.597], ["O", 0.7236, 0.742, 0.5728], ["O", 0.2554, 0.7569, 0.5761], ["In", 0.5021, 0.4361, 0.6523], ["O", 0.342, 0.9767, 0.8445], ["O", 0.9699, 0.4087, 0.6174], ["O", 0.3708, 0.391, 0.9799], ["O", 0.7609, 0.2215, 0.576], ["O", 0.9771, 0.7979, 0.5537], ["In", 0.4328, 0.6204, 0.8427], ["O", 0.8881, 0.7055, 0.6377], ["O", 0.2837, 0.7769, 0.4912], ["In", 0.9441, 0.7749, 0.8956], ["O", 0.43, 0.0822, 0.7278], ["O", 0.7558, 0.0837, 0.7678], ["In", 0.1331, 0.4138, 0.5799], ["In", 0.4015, 0.6844, 0.6094], ["O", 0.6434, 0.0538, 0.6851], ["In", 0.6699, 0.3973, 0.8503], ["In", 0.9716, 0.5198, 0.9486], ["In", 0.4817, 0.95, 0.6725], ["O", 0.1031, 0.3863, 0.8215], ["O", 0.2673, 0.9112, 0.7288], ["O", 0.382, 0.3728, 0.4537], ["In", 0.7121, 0.1404, 0.6307], ["O", 0.4682, 0.9755, 0.4978], ["O", 0.3603, 0.5143, 0.7901], ["In", 0.9804, 0.5322, 0.8301], ["O", 0.854, 0.9464, 0.8746], ["In", 0.9789, 0.0835, 0.7052], ["In", 0.2003, 0.0327, 0.8828], ["In", 0.4846, 0.3949, 0.7555], ["In", 0.9323, 0.787, 0.7558], ["O", 0.8783, 0.8584, 0.4658], ["In", 0.1841, 0.0331, 0.625], ["O", 0.1153, 0.7451, 0.7429], ["O", 0.2515, 0.2254, 0.4953], ["O", 0.8689, 0.6583, 0.8022], ["O", 0.6188, 0.6183, 0.99], ["O", 0.9385, 0.4948, 0.4938], ["Ta", 0.5998, 0.096, 0.7424], ["O", 0.5368, 0.0361, 0.8952], ["O", 0.3619, 0.8145, 0.6557], ["O", 0.0768, 0.8937, 0.9066], ["O", 0.1609, 0.5461, 0.9583], ["O", 0.0862, 0.3708, 0.6871], ["O", 0.6963, 0.4087, 0.7857], ["Ta", 0.4183, 0.1736, 0.5971], ["O", 0.6179, 0.6396, 0.7865], ["O", 0.0466, 0.0605, 0.5842], ["In", 0.6207, 0.609, 0.5368], ["O", 0.7827, 0.5161, 0.5592], ["O", 0.1424, 0.6402, 0.8226], ["Ta", 0.9212, 0.3696, 0.6704], ["O", 0.974, 0.9384, 0.795], ["O", 0.8574, 0.1736, 0.8312], ["O", 0.0397, 0.2982, 0.5439], ["O", 0.1201, 0.8765, 0.6506], ["O", 0.7236, 0.9765, 0.5394], ["O", 0.6658, 0.0232, 0.9658], ["O", 0.5094, 0.508, 0.5012], ["O", 0.3376, 0.7182, 0.8865], ["O", 0.5877, 0.5482, 0.8714], ["In", 0.3889, 0.9307, 0.7795], ["O", 0.7765, 0.704, 0.881], ["Ta", 0.2203, 0.7963, 0.6906], ["In", 0.498, 0.6922, 0.7379], ["O", 0.0495, 0.1301, 0.8863], ["O", 0.5278, 0.7751, 0.9441], ["In", 0.0819, 0.3438, 0.7551], ["O", 0.4885, 0.2272, 0.5443], ["O", 0.6162, 0.8361, 0.6432], ["O", 0.7666, 0.2751, 0.4939], ["O", 0.2947, 0.0459, 0.5685], ["O", 0.8852, 0.9165, 0.9802], ["In", 0.8674, 0.3569, 0.5386], ["In", 0.1997, 0.6444, 0.5259], ["O", 0.8181, 0.1586, 0.9233], ["O", 0.1488, 0.6533, 0.6614], ["O", 0.7849, 0.5054, 0.9515], ["O", 0.6254, 0.2338, 0.8707], ["In", 0.9318, 0.2664, 0.8854], ["O", 0.5227, 0.8704, 0.7327], ["O", 0.9527, 0.7039, 0.9562], ["In", 0.6557, 0.1514, 0.5263], ["In", 0.7606, 0.5888, 0.619], ["In", 0.9582, 0.0252, 0.931], ["O", 0.0053, 0.04, 0.4996], ["O", 0.3475, 0.5227, 0.6341], ["O", 0.6205, 0.1283, 0.4614]]}, "structure_after_r2scan": {"lattice_angstrom": [[11.347, 0.0, 0.0], [0.0, 11.347, 0.0], [0.0, 0.0, 32.001]], "sites_fractional": [["Al", 0.9634, 0.9571, 0.4528], ["Ga", 0.2666, 0.2554, 0.4369], ["Al", 0.0175, 0.5251, 0.4474], ["Ga", 0.2342, 0.7342, 0.438], ["Al", 0.5181, 0.0176, 0.4504], ["Ga", 0.7344, 0.232, 0.4387], ["Al", 0.4849, 0.4775, 0.4449], ["Ga", 0.7621, 0.7542, 0.4403], ["As", 0.1154, 0.3721, 0.4025], ["As", 0.3812, 0.1141, 0.3988], ["As", 0.1183, 0.8803, 0.4022], ["As", 0.3803, 0.622, 0.3998], ["As", 0.6276, 0.3785, 0.3988], ["As", 0.8777, 0.1107, 0.4025], ["As", 0.6207, 0.8749, 0.4026], ["As", 0.8807, 0.6219, 0.3973], ["Al", 0.996, 0.2444, 0.3564], ["Ga", 0.2482, 0.998, 0.3552], ["Al", 0.001, 0.7519, 0.3547], ["Ga", 0.2476, 0.4967, 0.3561], ["Al", 0.5002, 0.2496, 0.3551], ["Ga", 0.7473, 0.9965, 0.3557], ["Al", 0.5014, 0.7507, 0.3555], ["Ga", 0.7527, 0.501, 0.3541], ["As", 0.1246, 0.125, 0.3103], ["As", 0.3754, 0.375, 0.3103], ["As", 0.1246, 0.625, 0.3103], ["As", 0.3754, 0.875, 0.3103], ["As", 0.6246, 0.125, 0.3103], ["As", 0.8754, 0.375, 0.3103], ["As", 0.6246, 0.625, 0.3103], ["As", 0.8754, 0.875, 0.3103], ["Al", 0.0, 0.0, 0.2659], ["Ga", 0.25, 0.25, 0.2659], ["Al", 0.0, 0.5, 0.2659], ["Ga", 0.25, 0.75, 0.2659], ["Al", 0.5, 0.0, 0.2659], ["Ga", 0.75, 0.25, 0.2659], ["Al", 0.5, 0.5, 0.2659], ["Ga", 0.75, 0.75, 0.2659], ["As", 0.1246, 0.375, 0.2216], ["As", 0.3754, 0.125, 0.2216], ["As", 0.1246, 0.875, 0.2216], ["As", 0.3754, 0.625, 0.2216], ["As", 0.6246, 0.375, 0.2216], ["As", 0.8754, 0.125, 0.2216], ["As", 0.6246, 0.875, 0.2216], ["As", 0.8754, 0.625, 0.2216], ["Al", 0.0, 0.25, 0.1773], ["Ga", 0.25, 0.0, 0.1773], ["Al", 0.0, 0.75, 0.1773], ["Ga", 0.25, 0.5, 0.1773], ["Al", 0.5, 0.25, 0.1773], ["Ga", 0.75, 0.0, 0.1773], ["Al", 0.5, 0.75, 0.1773], ["Ga", 0.75, 0.5, 0.1773], ["As", 0.1246, 0.125, 0.133], ["As", 0.3754, 0.375, 0.133], ["As", 0.1246, 0.625, 0.133], ["As", 0.3754, 0.875, 0.133], ["As", 0.6246, 0.125, 0.133], ["As", 0.8754, 0.375, 0.133], ["As", 0.6246, 0.625, 0.133], ["As", 0.8754, 0.875, 0.133], ["Al", 0.0013, 0.0051, 0.0856], ["Ga", 0.2518, 0.2459, 0.0871], ["Al", 0.0016, 0.4991, 0.0886], ["Ga", 0.2472, 0.7541, 0.0864], ["Al", 0.4944, 0.0045, 0.0866], ["Ga", 0.75, 0.251, 0.0888], ["Al", 0.4959, 0.5066, 0.0875], ["Ga", 0.7482, 0.7493, 0.0916], ["As", 0.1229, 0.3713, 0.0433], ["As", 0.3745, 0.1295, 0.037], ["As", 0.127, 0.8799, 0.0385], ["As", 0.3734, 0.6355, 0.0408], ["As", 0.6202, 0.3732, 0.0463], ["As", 0.882, 0.1436, 0.0415], ["As", 0.6236, 0.8706, 0.0474], ["As", 0.8795, 0.6331, 0.0469], ["Al", 0.03, 0.2439, 0.9898], ["Ga", 0.2323, 0.0216, 0.9892], ["Al", 0.9623, 0.7896, 0.0], ["Ga", 0.2623, 0.4849, 0.0015], ["Al", 0.4746, 0.2921, 0.9965], ["Ga", 0.7635, 0.9901, 0.0102], ["Al", 0.5276, 0.736, 0.9977], ["Ga", 0.7376, 0.5127, 0.0079], ["O", 0.9924, 0.3327, 0.946], ["O", 0.8685, 0.2053, 0.6693], ["In", 0.3838, 0.3451, 0.5167], ["In", 0.8085, 0.8353, 0.6674], ["In", 0.9156, 0.967, 0.5579], ["O", 0.6259, 0.2385, 0.7412], ["O", 0.1328, 0.6193, 0.4628], ["In", 0.3054, 0.1889, 0.7094], ["O", 0.8903, 0.4103, 0.7349], ["In", 0.8868, 0.6724, 0.5208], ["O", 0.9728, 0.1957, 0.7547], ["O", 0.1696, 0.5073, 0.7469], ["O", 0.721, 0.6687, 0.4879], ["In", 0.3596, 0.8835, 0.5358], ["O", 0.3875, 0.3603, 0.7023], ["O", 0.028, 0.597, 0.8895], ["O", 0.5768, 0.5655, 0.6057], ["O", 0.332, 0.6572, 0.7155], ["In", 0.4718, 0.1384, 0.8452], ["O", 0.0729, 0.5763, 0.5671], ["In", 0.7631, 0.5495, 0.7451], ["O", 0.5683, 0.2452, 0.9566], ["In", 0.8038, 0.2614, 0.7709], ["O", 0.3711, 0.0844, 0.6534], ["In", 0.2132, 0.5982, 0.9006], ["Ta", 0.6936, 0.7326, 0.8304], ["O", 0.2906, 0.2127, 0.8593], ["O", 0.7577, 0.8633, 0.8053], ["O", 0.8015, 0.7147, 0.7198], ["O", 0.3056, 0.4691, 0.8657], ["O", 0.8023, 0.9615, 0.615], ["O", 0.5565, 0.7886, 0.8523], ["Ta", 0.2356, 0.6403, 0.7736], ["O", 0.0967, 0.1122, 0.9719], ["O", 0.4495, 0.3053, 0.811], ["O", 0.5496, 0.0258, 0.8006], ["O", 0.7852, 0.4587, 0.6619], ["In", 0.241, 0.495, 0.6852], ["O", 0.1479, 0.1259, 0.6818], ["In", 0.4341, 0.8774, 0.9021], ["Ta", 0.6509, 0.8791, 0.5823], ["O", 0.5411, 0.2585, 0.6314], ["O", 0.2902, 0.2646, 0.5976], ["In", 0.0697, 0.7209, 0.6083], ["O", 0.3768, 0.7417, 0.7901], ["O", 0.3027, 0.9849, 0.9367], ["In", 0.12, 0.1422, 0.5266], ["O", 0.8622, 0.4146, 0.8588], ["O", 0.576, 0.525, 0.7129], ["Ta", 0.2827, 0.3447, 0.8251], ["O", 0.281, 0.4713, 0.5439], ["O", 0.928, 0.9165, 0.7068], ["Ta", 0.8562, 0.0045, 0.8199], ["Ta", 0.6484, 0.1354, 0.9256], ["In", 0.6644, 0.6338, 0.9269], ["O", 0.2438, 0.2699, 0.7682], ["O", 0.5059, 0.7956, 0.5669], ["O", 0.5585, 0.0296, 0.6017], ["O", 0.7358, 0.7393, 0.5694], ["O", 0.2641, 0.7453, 0.5755], ["In", 0.5141, 0.4316, 0.6533], ["O", 0.3425, 0.9772, 0.8442], ["O", 0.9791, 0.3876, 0.6146], ["O", 0.373, 0.3904, 0.9791], ["O", 0.7684, 0.2155, 0.5755], ["O", 0.9861, 0.7976, 0.5543], ["In", 0.4352, 0.6172, 0.8426], ["O", 0.8998, 0.7005, 0.6365], ["O", 0.287, 0.7703, 0.4916], ["In", 0.9521, 0.7743, 0.8964], ["O", 0.4339, 0.0939, 0.7388], ["O", 0.7639, 0.0623, 0.7671], ["In", 0.1402, 0.4042, 0.5792], ["In", 0.4084, 0.6749, 0.6088], ["O", 0.6467, 0.048, 0.6855], ["In", 0.6783, 0.3977, 0.8529], ["In", 0.9745, 0.518, 0.9492], ["In", 0.497, 0.9427, 0.667], ["O", 0.1046, 0.3844, 0.821], ["O", 0.2789, 0.9119, 0.7267], ["O", 0.3794, 0.3677, 0.4521], ["In", 0.7152, 0.1377, 0.6306], ["O", 0.4708, 0.972, 0.498], ["O", 0.3713, 0.5138, 0.7895], ["In", 0.9885, 0.5303, 0.831], ["O", 0.8592, 0.9444, 0.8749], ["In", 0.9847, 0.0833, 0.7058], ["In", 0.2023, 0.0339, 0.8834], ["In", 0.507, 0.39, 0.7564], ["In", 0.9425, 0.7867, 0.7559], ["O", 0.8841, 0.8329, 0.4685], ["In", 0.1933, 0.0379, 0.6255], ["O", 0.1273, 0.7449, 0.7423], ["O", 0.2569, 0.2124, 0.4943], ["O", 0.8765, 0.6417, 0.797], ["O", 0.6219, 0.6168, 0.99], ["O", 0.9371, 0.5084, 0.4932], ["Ta", 0.6048, 0.0741, 0.7445], ["O", 0.5382, 0.0354, 0.8955], ["O", 0.3757, 0.8063, 0.6552], ["O", 0.0822, 0.8947, 0.907], ["O", 0.1633, 0.5431, 0.959], ["O", 0.0861, 0.3764, 0.6872], ["O", 0.6914, 0.411, 0.7876], ["Ta", 0.4227, 0.1668, 0.5984], ["O", 0.6248, 0.6453, 0.7852], ["O", 0.0612, 0.0636, 0.582], ["In", 0.6247, 0.591, 0.5353], ["O", 0.7857, 0.5147, 0.5579], ["O", 0.1499, 0.6401, 0.822], ["Ta", 0.9227, 0.3647, 0.6678], ["O", 0.9849, 0.9364, 0.7952], ["O", 0.8518, 0.1737, 0.8294], ["O", 0.0443, 0.304, 0.5372], ["O", 0.1353, 0.8742, 0.6483], ["O", 0.7272, 0.9734, 0.5394], ["O", 0.6678, 0.021, 0.9654], ["O", 0.5119, 0.4926, 0.4998], ["O", 0.3422, 0.7155, 0.8864], ["O", 0.5988, 0.557, 0.8691], ["In", 0.3903, 0.9309, 0.7803], ["O", 0.7847, 0.702, 0.8807], ["Ta", 0.2305, 0.7943, 0.6895], ["In", 0.5066, 0.6948, 0.7364], ["O", 0.0466, 0.1241, 0.8825], ["O", 0.5327, 0.7734, 0.9439], ["In", 0.0774, 0.3453, 0.7547], ["O", 0.4934, 0.2198, 0.546], ["O", 0.6336, 0.8237, 0.6418], ["O", 0.7714, 0.2768, 0.4929], ["O", 0.3182, 0.0336, 0.5741], ["O", 0.8873, 0.9151, 0.9797], ["In", 0.873, 0.3643, 0.5361], ["In", 0.2044, 0.6327, 0.5248], ["O", 0.819, 0.1584, 0.9222], ["O", 0.1592, 0.6507, 0.6617], ["O", 0.7873, 0.503, 0.951], ["O", 0.6227, 0.2359, 0.8709], ["In", 0.9344, 0.2641, 0.8845], ["O", 0.531, 0.8774, 0.7307], ["O", 0.9532, 0.7021, 0.9561], ["In", 0.6643, 0.1514, 0.5258], ["In", 0.767, 0.5913, 0.6168], ["In", 0.9601, 0.0249, 0.9312], ["O", 0.9954, 0.0312, 0.4997], ["O", 0.3573, 0.5139, 0.6352], ["O", 0.6221, 0.1272, 0.4621]]}, "definitions": "The barrier for holes is the channel's valence edge less the insulator's, and that for electrons is the insulator's conduction edge less the channel's. By our own rule, the glass's valence edge passes over one filled level for every 20 anions, which in oxides usually puts it 0.2 to 0.7 eV under the highest, and with nitrogen can put it further. Its conduction edge passes over up to as many empty levels that are spread over fewer than ten atoms.", "notes_on_the_results": {"why_null": "Most of this design's stacks have no gap, so charge can cross their interfaces and pin the line-up. The mean barriers are left null, as are those of each stack with no gap."}, "run_times": ["r²SCAN and HSE06 on the channel's crystal in our DFT code (8 atoms): 41 s on 16 vCPUs (AMD EPYC).", "melt, quench and vibrations of the glass with PET-MAD, 6 runs (108 atoms): 2,632 to 2,988 s each on 4 vCPUs (AMD EPYC).", "r²SCAN relaxation of the glass in our DFT code, 6 runs (108 atoms): 119 to 1,068 s each on 16 vCPUs (AMD EPYC, Intel Xeon).", "levels of the glass in our DFT code, once with HSE06 and twice with dielectric-dependent PBE0, 6 runs (108 atoms): 270 to 510 s each on 16 vCPUs (AMD EPYC, Intel Xeon).", "melt and quench of the insulator on the channel with PET-MAD, 10 runs (235 atoms): 576 to 1,310 s each on 16 vCPUs (AMD EPYC, Intel Xeon).", "r²SCAN relaxation of the stack in our DFT code, 10 runs (235 atoms): 218 to 436 s each on 16 vCPUs (AMD EPYC, Intel Xeon)."]}